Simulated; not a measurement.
{"fragment": "Ni(CH3CH(CH3)NC(CH3)NC(CH3)CH3)", "formula": "NiC8H16N2", "face": "δ-Ni₂Si(100)", "about": "Part of a network of reactions for the thermal atomic layer deposition of Ni2Si on itself. The slab was cut from the crystal at rev-vdW-DF2's lattice (a = 5.016, b = 3.715, c = 7.040 Å), and is 6.9 Å thick, with its lowest 44% of atoms held and Ni outermost. In rev-vdW-DF2 it had the lowest surface energy, by only 1 to 3%, of 57 endings of 9 low-index faces that aren't polar, each in its smallest cell, at chemical potentials midway between those of the film's equilibria with its two neighbouring solids. In rev-vdW-DF2's tests of this slab with Cl, CO and an adatom, a finer k-mesh than the energies' moved an energy of adsorption by up to 0.007 eV (0.5%), a wider cell (where the site was the same) by 0.009 eV (0.7%), and more held layers by 0.07 eV (5.0%), where the percentages are of those energies' mean size. The film is taken to be this form of the crystal, though it may grow in another, or be amorphous.", "method": "Plane-wave PAW DFT. rev-vdW-DF2 made the structures and vibrations, from starts that learned potentials proposed, and r²SCAN+rVV10, optB88-vdW and RPBE are single points on those structures. optB88-vdW is close kin to rev-vdW-DF2, so their agreement shows little, and RPBE has no dispersion, so it binds large fragments too weakly. A star marks what is adsorbed. Each fragment is alone in its cell on a clean face, where a film that grows is crowded and rough. Energies are electronic, with no zero-point energy unless they say so. The slab is Ni72Si36, with its lowest 48 atoms held, in a cell of 1.57 nm² by 25 Å, with a dipole correction. Its k-mesh is 2×2 shifted for structures and 2×2 shifted for energies, which are extrapolated from a Gaussian smearing of 0.2 eV. Each energy had a search for lower electronic states. rev-vdW-DF2's also tested for a magnet, and the other methods have spin only where it found one. Free molecules and solids were relaxed in rev-vdW-DF2 too, in cells and meshes of their own, and each method has one cutoff for them and the slab. Atoms count as bonded within 1.22 times the sum of their covalent radii plus 0.1 Å, and hollows of different stacking aren't told apart. Wavenumbers are with the slab held still, so by the reduced mass the stretch of a bond to one of its atoms is too low, by up to about half where that atom is much the lighter.", "search": "The learned potential PET-MAD relaxed 112 starts, which were made by docking it at random sites. It then tried 96 changes to the lowest. Another learned potential relaxed 144 more starts. DFT relaxed 4 of the proposed structures.", "known_errors": ["Against 9 binding energies of H, O and small molecules on Ru, Rh and Ir, derived from measurements, the mean absolute error was 0.33 eV (29% of the mean size) in rev-vdW-DF2, 0.49 (43%) in r²SCAN+rVV10, 0.33 (29%) in optB88-vdW and 0.29 (25%) in RPBE. In rev-vdW-DF2, all of them were too strong. RPBE's error is mostly that of NH₃ and two alkanes, which it binds too weakly or not at all. In rev-vdW-DF2, 7 differences between them of over 0.2 eV (0.61 on average) were 25% off, and 100% had the right sign. So rev-vdW-DF2 missed our pass mark (0.2 eV and 25%, with differences under 50% off and 85% right in sign). Trends between faces are barely tested. No measured case had a halogen, a precursor or a large ligand, or was on Mo or a compound.", "In all 26 whole reactions that were checked against tabulated enthalpies (of metal halides, carbonyls and RuO₄), all four methods put the way from the gaseous precursor to the film too far uphill, by a mean 1.6 to 1.9 eV a molecule (47% to 57% of the mean size). Their spread doesn't show this error, and how it's shared among the steps is unknown.", "A random 75 early fragments were searched again, about three times as hard and from another seed. In rev-vdW-DF2 that found a state over 0.1 eV lower (3% of a mean formation energy) in 6 of them, by at most 0.8 eV. The larger ones among them had had about 50 to 65 starts on PET-MAD, where later ones have 112."], "formation_energy_eV": {"reaction": "Ni(solid) + 8 CH4(g) + 2 NH3(g) → Ni(CH3CH(CH3)NC(CH3)NC(CH3)CH3)* + 11 H2(g)", "rev-vdW-DF2": 5.36, "r²SCAN+rVV10": 6.13, "optB88-vdW": 5.24, "RPBE": 8.5, "range": "3.26 eV, 52% of their mean size (0.89 eV without RPBE)", "signs": "agree"}, "in_rev-vdW-DF2": {"bonded": "Ni to 4 Ni and 2 Si; C to 1 Ni; N to 1 Ni", "bonds_to_the_slab_Å": {"Ni1–Si(s)": [2.27, 2.32], "Ni1–Ni(s)": [2.44, 2.6, 2.67, 2.69], "C6–Ni(s)": [2.06], "N11–Ni(s)": [1.88]}, "own_bonds_Å": {"C2–C6": 1.51, "C6–C7": 1.51, "C6–N11": 1.37, "N11–C12": 1.35, "C12–C13": 1.52, "Ni1–N17": 1.92, "C12–N17": 1.32, "N17–C18": 1.48, "C18–C20": 1.53, "C18–C24": 1.53}, "bader_charge_e": -0.21, "bader_charges_e": {"Ni1": 0.11, "C2": 0.02, "C6": 0.38, "C7": 0.01, "N11": -1.17, "C12": 1.04, "C13": 0.03, "N17": -1.09, "C18": 0.34, "C20": 0.01, "C24": 0.02}, "work_function_eV": {"clean": 4.96, "with_it": 3.95}, "d_band_centre_of_the_bonded_atoms_when_clean_eV": -1.64, "largest_move_of_a_slab_atom_Å": 0.18, "wavenumbers_cm-1": "38 57 67 77 93 118 134 151 158 189 194 201 209 214 225 247 255 269 276 312 342 382 424 445 460 472 523 559 660 758 823 873 899 910 926 934 940 999 1015 1028 1047 1112 1114 1157 1181 1262 1295 1317 1335 1344 1350 1355 1362 1385 1404 1407 1420 1421 1423 1428 1434 1439 1441 1446 1478 2719 2871 2909 2914 2928 2953 2960 2973 2983 2997 3007 3010 3014 3025 3028 3069", "poses_and_their_eV_above_it_on_the_structures_mesh": [["Ni to 4 Ni and 2 Si; C to 1 Ni; N to 1 Ni", 0.0], ["Ni to 3 Ni and 2 Si; N to 1 Ni (×2)", 0.04], ["Ni to 3 Ni and 2 Si; C to 1 Ni; N to 1 Ni (×2)", 0.05]], "structure_Å": "Ni1 0.00 0.00 0.44; C2 0.63 5.23 2.51; H3 1.66 5.04 2.18; H4 0.62 5.30 3.61; H5 0.30 6.21 2.12; C6 -0.31 4.13 2.07; C7 -1.76 4.33 2.43; H8 -2.38 3.46 2.17; H9 -2.17 5.23 1.91; H10 -1.88 4.55 3.51; N11 0.18 2.85 1.97; C12 -0.05 1.77 2.74; C13 -0.23 2.07 4.22; H14 -1.12 1.58 4.63; H15 -0.32 3.15 4.38; H16 0.64 1.72 4.79; N17 -0.02 0.53 2.29; C18 -0.09 -0.58 3.27; H19 0.16 -0.20 4.27; C20 0.94 -1.66 2.95; H21 1.96 -1.23 2.89; H22 0.73 -2.16 1.99; H23 0.93 -2.43 3.74; C24 -1.51 -1.15 3.32; H25 -2.25 -0.37 3.58; H26 -1.80 -1.57 2.35; H27 -1.57 -1.95 4.08; Ni(s) -0.18 -0.42 -1.96; Ni(s) 1.10 1.66 -1.35; Si(s) -1.14 1.60 -0.68; Si(s) 2.03 -0.39 -0.62; Ni(s) -2.32 -0.39 -0.67; Ni(s) 0.76 -2.32 -0.69; Ni(s) 0.09 3.43 0.18"}, "run_times": ["a search for a fragment's poses with the learned potential PET-MAD (135 atoms): 1,477 s on 16 vCPUs (AMD EPYC).", "relaxations with a learned potential, and not DFT (135 atoms): 36 s on one shared H100.", "rev-vdW-DF2 relaxation of a slab, 5 runs (108 to 135 atoms): 70 to 1,122 s each on 16 vCPUs (AMD EPYC, Intel Xeon).", "rev-vdW-DF2 single point on a slab, with a search for lower electronic states, 4 runs (108 to 135 atoms): 65 to 739 s each on 16 vCPUs (AMD EPYC, Intel Xeon).", "r²SCAN+rVV10 single point on a slab, with a search for lower electronic states, 2 runs (108 to 135 atoms): 250 to 272 s each on 16 vCPUs (AMD EPYC).", "optB88-vdW single point on a slab, with a search for lower electronic states, 2 runs (108 to 135 atoms): 76 to 166 s each on 16 vCPUs (AMD EPYC, Intel Xeon).", "RPBE single point on a slab, with a search for lower electronic states, 2 runs (108 to 135 atoms): 70 to 160 s each on 16 vCPUs (AMD EPYC, Intel Xeon).", "rev-vdW-DF2 force constants of an adsorbate by finite differences in the DFT code, 5 runs (135 atoms): 1,040 to 3,475 s each on 16 vCPUs (AMD EPYC, Intel Xeon)."]}